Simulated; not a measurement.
{"formula": "ZnRhF7", "space_group": "Imma", "property": "electric field gradients and quadrupole couplings", "method": {"name": "r²SCAN", "program": "dft", "known_error": "In our tests on 74 crystals, none a known magnet or with a U, 83 quadrupole couplings lay typically 10% from the measured ones, but small ones can be far off, and in four salts with nearly degenerate d orbitals Fe's Mössbauer splittings were mostly 1.6 to 3 times too large."}, "notes": ["The gradients are for atoms at rest. Vzz is the tensor's principal value of largest size. A coupling is the size of eQVzz/h, for the isotope's tabulated quadrupole moment Q (Stone, IAEA, INDC(NDS)-0833, 2021). A site's number counts its element's sites in the structure's order.", "The gradients are those of the magnetic state, whose order, uneven filling of the orbitals or slight distortion can give a site a gradient or an asymmetry that the structure's symmetry forbids. Where it makes a site's atoms differ, the largest is given. An NQR line leaves out the hyperfine field of that order, which would split it.", "The remaining notes are on the crystal's structure and ground state.", "r²SCAN can choose the wrong magnetic order, or give one to a crystal that really has none."], "caution": "The crystal's structure or ground state is in some doubt; see the notes after the results.", "values": {"sites": {"Zn": {"Vzz_1e21_V_per_m2": -7.74, "asymmetry": 0.02, "Vzz_axis": "towards a neighbouring F", "isotope": "67Zn", "quadrupole_coupling_size_MHz": 22.8, "highest_NQR_line_MHz": 6.85}, "Rh": {"Vzz_1e21_V_per_m2": 14.4, "asymmetry": 0.05}, "F1": {"Vzz_1e21_V_per_m2": 13.5, "asymmetry": 0.17}, "F2": {"Vzz_1e21_V_per_m2": 13.4, "asymmetry": 0.02}, "F3": {"Vzz_1e21_V_per_m2": 19.6, "asymmetry": 0.38}}}, "structure": {"cell": {"a": 7.184, "b": 11.175, "c": 6.525}, "sites": [["Zn", "4c", 0.25, 0.25, 0.25], ["Rh", "4a", 0, 0, 0], ["F", "4e", 0, 0.25, 0.3416], ["F", "8h", 0, -0.0271, 0.2739], ["F", "16j", 0.1882, 0.1185, 1.0336]], "relaxed_in": "r²SCAN", "starting_structure": "a calculated one from the Open Quantum Materials Database"}, "ground_state": {"method": "r²SCAN", "program": "dft", "energy_above_hull_meV_per_atom": 0, "magnetic_order": "antiferromagnetic", "kind_of_order_is_decided_in_this_method": false}, "notes_on_the_results": {"notes": ["Among the atoms of Zn, Vzz lies along 2 different directions.", "The remaining notes are on the crystal's structure and ground state.", "The crystal's relaxation moved far from the starting structure.", "The magnetic order is undecided, since the lowest states are too close to rank with confidence.", "The gap depends on the order: in r²SCAN and on the same k-points, another state, with a net moment of 2.0 μB per formula unit, has a gap that is 0.14 eV narrower.", "Without a U, the gap in r²SCAN of a compound with moments on an open d shell can be several times too narrow.", "The ground state leaves out spin–orbit coupling, which is strong on Rh, and can change or remove the moments, and with them the order and any gap."]}, "run_times": {"this_property": ["r²SCAN single point with electric field gradients (36 atoms, 72 k-points, spin-polarised): 36 s on 16 vCPUs (AMD EPYC)."]}}